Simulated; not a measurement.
{"formula": "BaPtIrO6", "space_group": "P312", "property": "band gap and magnetic moments under pressure", "method": {"name": "r²SCAN, from cells of slightly less and more volume with the shape and atoms relaxed, at 0 K", "program": "dft", "known_error": "In our tests of r²SCAN on nine mostly stiff crystals without moments, the gap's dE/d ln V was on average 1.0 eV from the measured one and its dE/dP 7 meV per GPa, though a soft crystal's error per GPa can be many times that, and those tests say nothing of a magnet's slopes."}, "notes": ["The slopes leave out spin–orbit coupling, which can change them.", "The remaining notes are on the crystal's structure and ground state.", "The magnetic orders were compared without spin–orbit coupling, which is strong on Ir, and can change which is lowest.", "r²SCAN can choose the wrong magnetic order, or give one to a crystal that really has none."], "caution": "Some of these results are doubtful; see the notes after them.", "structure": {"cell": {"a": 5.268, "c": 5.739}, "sites": [["Ba", "1a", 0, 0, 0], ["Pt", "1d", "1/3", "2/3", 0.5], ["Ir", "1f", "2/3", "1/3", 0.5], ["O", "6l", 0.377, 0.0083, 0.6852]], "relaxed_in": "r²SCAN", "starting_structure": "a calculated one from the Alexandria database"}, "values": {"gap_slope_with_pressure_meV_per_GPa": -4.3, "gap_slope_with_log_volume_eV": 0.41, "least_direct_gap_slope_with_log_volume_eV": null, "log_moment_slope_with_log_volume": 0.13, "hydrostatic_bulk_modulus_GPa": 94.6}, "ground_state": {"method": "r²SCAN", "program": "dft", "energy_above_hull_meV_per_atom": 17, "band_gap_eV": 0.41, "band_gap_with_spin_orbit_eV": 0.35, "magnetic_order": "antiferromagnetic"}, "notes_on_the_results": {"notes": ["With 2% less and more volume (steps of 0.02 in ln V), and the shape and atoms relaxed, in the same magnetic order, the pressure changes by +1.97 and −1.81 GPa, which is a bulk modulus of 94.6 GPa. Each 1% of volume changes a by 0.19% and c by 0.62%.", "The r²SCAN gap changes by −10 meV when squeezed and by +7 meV when stretched, so dE/d ln V is 0.41 eV and dE/dP is −4.3 meV per GPa.", "The least direct gap changes by −27 meV when squeezed and by +19 meV when stretched. Those make no single slope. The squeezed side alone gives a dE/d ln V of 1.36 eV and the stretched side 0.96, and neither counts as a result.", "The integral of the spin density's size, which is 0.34 μB per atom, changes by −0.28% when squeezed and by +0.24% when stretched, so d ln m/d ln V is 0.13.", "A slope of under 1 eV in the volume is within the method's error, so even its sign is unsure.", "The remaining notes are on the crystal's structure and ground state.", "Without a U, the gap in r²SCAN of a compound with moments on an open d shell can be several times too narrow."]}, "run_times": {"this_property": ["r²SCAN relaxation in a fixed cell, 5 runs (18 atoms, 196 k-points, spin-polarised): from 21 s (3 steps) to 30 s (4 steps) on 16 vCPUs (AMD EPYC), summing to 2.1 min.", "r²SCAN single point with band energies, 3 runs (18 atoms, 196 k-points, bands at 32 k-points, spin-polarised): 21 to 28 s each on 16 vCPUs (AMD EPYC), summing to 76 s.", "Together these used 53 vCPU-minutes."]}}